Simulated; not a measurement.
{"formula": "TlCdAlF6", "space_group": "Imma", "property": "electric field gradients and quadrupole couplings", "method": {"name": "r²SCAN", "program": "dft", "known_error": "In our tests on 74 crystals, 83 quadrupole couplings of various elements lay typically 10% from the measured ones, and within 25% four times in five, though small ones can be far off."}, "notes": ["The gradients are for atoms at rest. Vzz is the tensor's principal value of largest size. A coupling is the size of eQVzz/h, for the isotope's tabulated quadrupole moment Q (Stone, IAEA, INDC(NDS)-0833, 2021). A site's number counts its element's sites in the structure's order.", "Spin–orbit coupling is left out, which can move the gradients at and beside Tl. In our tests it moved some heavy elements' by next to nothing, and Bi's in Bi₂Se₃ by over half.", "We haven't compared a gradient at Tl with measurement, so the known error doesn't cover it.", "The remaining notes are on the crystal's structure and ground state.", "Without spin–orbit coupling, the gap in r²SCAN of a halide of Tl or Pb is typically about 10% too narrow.", "With spin–orbit coupling a gap in r²SCAN is usually too narrow, so it needn't be nearer the real one than the gap without."], "caution": "Some of these results are doubtful; see the notes after them.", "values": {"sites": {"Tl": {"Vzz_1e21_V_per_m2": 2.76, "asymmetry": 0.67}, "Cd": {"Vzz_1e21_V_per_m2": 10.2, "asymmetry": 0.57}, "Al": {"Vzz_1e21_V_per_m2": 1.54, "asymmetry": 0.03, "Vzz_axis": "along a (towards a neighbouring F)", "isotope": "27Al", "quadrupole_coupling_size_MHz": 5.46, "highest_NQR_line_MHz": 1.64}, "F1": {"Vzz_1e21_V_per_m2": 10.3, "asymmetry": 0.11}, "F2": {"Vzz_1e21_V_per_m2": -6.13, "asymmetry": 0.85}, "F3": {"Vzz_1e21_V_per_m2": 5.98, "asymmetry": 0.72}}}, "structure": {"cell": {"a": 7.173, "b": 7.473, "c": 9.928}, "sites": [["Tl", "4e", 0, 0.25, 0.6031], ["Cd", "4a", 0, 0, 0], ["Al", "4c", 0.25, 0.25, 0.25], ["F", "4e", 0, 0.25, 0.2347], ["F", "4e", 0, 0.25, 0.8883], ["F", "16j", 0.2412, 0.0806, 0.3781]], "relaxed_in": "r²SCAN", "starting_structure": "a calculated one from the Alexandria database"}, "ground_state": {"method": "r²SCAN", "program": "dft", "energy_above_hull_meV_per_atom": 12, "magnetic_order": "none"}, "notes_on_the_results": {"notes": ["Among the atoms of Al, Vzz lies along 2 different directions.", "By Löwdin's projections, Al's p orbital along the axis of Vzz holds 0.37 electrons, and the two across it 0.38 each on average. These counts move charge from anions to cations, so they compare only between sites with like neighbours, and to about 0.03 electron. In our tests an imbalance of under 0.2 electron followed the gradient poorly.", "Where the asymmetry is near 1, Vzz's sign and axis say little."]}, "run_times": {"this_property": ["r²SCAN single point with electric field gradients (18 atoms, 144 k-points): 12 s on 4 vCPUs (AMD EPYC).", "r²SCAN single point (18 atoms, 144 k-points): 19 s on 4 vCPUs (AMD EPYC).", "Together these used 2.1 vCPU-minutes."]}}